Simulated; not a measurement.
{"formula": "CaGa2Se4", "space_group": "Fddd", "property": "point defect", "of": {"defect": "interstitial H"}, "method": {"name": "r²SCAN supercell at one k-point, searched from several starting structures in PBEsol, corrected for its size, and set against HSE06's band edges", "program": "VASP 6.6.1, with our DFT code for the band edges and the permittivity, and pydefect 0.10.1 for the correction", "known_error": "Hydrogen's levels were 0.07 eV from measured ones on average in eight semiconductors, though in wide gaps it came out deep where a shallow state is also seen; formation energies were 0.5 eV off for Schottky and Frenkel pairs, nearly all in halides, and a like calculation of neutral oxygen vacancies was 0.8 eV off."}, "notes": ["Charges from +1 to −1 were calculated, in a supercell of 56 atoms whose images lie 12.3 Å apart. There, at one mean-value k-point, away from Γ, VASP relaxed eleven defect structures with PBEsol, and then, with r²SCAN, the best at each charge that the defect held. A relaxation stops, often at its first step in the second functional, once it is predicted to gain under 4 meV more in the first or 8 meV in the second, and that gain is counted. One that runs out of steps may have up to 50 meV left. The size correction (after Kumagai and Oba) uses a static permittivity of 9.8 to 12.6 by axis.", "H₂ is taken as no richer than at 1000 K and 1 bar, and all else is at 0 K.", "Only its likeliest places were calculated, so a lower one may have been missed. Only the nearest neighbours are listed, so longer bonds may be left out. HSE06 often makes so wide a gap too narrow, by a few tenths of an eV or, in the widest, by over 2 eV, so levels may lie further from one edge or both than is given, and one just inside the true gap may be missed. The edges' error also passes into the formation energies of charged states, and of those with a shallow or localised carrier.", "The remaining notes are on the crystal's structure and ground state.", "The gap in r²SCAN is typically 20 to 30% too narrow, by our tests."], "structure": {"origin_choice": 2, "cell": {"a": 12.737, "b": 21.107, "c": 21.213}, "sites": [["Ca", "8a", 0.125, 0.125, 0.125], ["Ca", "8b", 0.125, 0.125, 0.625], ["Ca", "16g", 0.125, 0.125, 0.3729], ["Ga", "32h", 0.0848, 0.3044, 0.2497], ["Ga", "32h", 0.1237, 0.2612, 0.7506], ["Se", "32h", 0.0021, 0.0932, 0.2486], ["Se", "32h", 0.016, 0.083, 0.7514], ["Se", "32h", -0.0016, 0.2502, 0.1631], ["Se", "32h", 0.0016, 0.2501, 0.6636]], "relaxed_in": "r²SCAN", "starting_structure": "a measured one from the Crystallography Open Database"}, "values": {"host_band_gap_eV": 3.03, "stable_charges": [1, -1], "transition_levels": [{"charges": "+1/-1", "above_valence_band_eV": 1.82, "below_conduction_band_eV": 1.21}], "formation_energy_with_fermi_level_at_valence_band_top_eV": {"+1": 0.39, "-1": 4.02}, "formation_energy_with_fermi_level_in_mid_gap_eV": 1.9, "growth_for_these_energies": {"favours_the_defect": "most", "chemical_potentials_from_elements_at_0_K_eV": {"H": -0.71}, "in_equilibrium_with": ["H₂ gas at 1000 K and 1 bar"]}}, "ground_state": {"method": "r²SCAN", "program": "our DFT code", "energy_above_hull_meV_per_atom": 0, "magnetic_order": "none"}, "notes_on_the_results": {"notes": ["Aligned by the mean electrostatic potential, HSE06's valence-band top lies 0.28 eV below r²SCAN's, and its conduction-band bottom 0.31 eV above r²SCAN's, whose gap is 2.44 eV with the supercell's settings. Unless it is said below, a deep level stays put while those edges move, so its depth changes by that edge's shift.", "The level (+1/−1) takes more than one electron at once (negative U), and there the charge 0 lies 0.41 eV higher with its electron self-trapped (and its self-interaction taken out).", "At a charge of +1, it has 1 Se at 1.50 Å. At a charge of −1, it has 2 Ca at 2.25 to 2.33 Å, and one Ca atom has moved 1.1 Å towards it.", "The following capture's numbers are only for information, and aren't settled, since one of its two states is never stable. At a charge of 0 the defect can capture a hole from the valence-band top, which frees 2.23 eV. The atoms then move, by 6.8 amu^½ Å in mass-weighted distance, and give 0.97 eV to phonons, so the emission peaks at 1.26 eV. Of that relaxation, 0.13 eV is the correction for the cell's size, mostly for the ions' polarisation beyond it. The motion and its forces are only those within the cell. By the forces that set off that motion, the phonons' mean energy is 28 meV, and so the Huang–Rhys factor is 34. That makes the band 0.39 eV wide at half its height in the cold, and 0.55 eV at 300 K. The two states' parabolas cross 0.41 eV up, which is the classical barrier to capture without light. Any error in HSE06's gap passes into these energies. This capture is at the level (+1/0), 2.23 eV above the valence-band top and 0.80 eV below the conduction-band bottom. That isn't among the levels above, since the state at a charge of 0 misses being stable by 0.41 eV where it comes nearest. In that state the electron traps itself. 33% of its orbital is on one Ga, with 30% in all on three Se and 8% on one H nearby. The Ga's 4 bonds to Se, of 2.35 to 2.57 Å, lengthen by between 0.05 and 0.18 Å. The Ga moves 0.23 Å relative to those neighbours. Farther out, one H at 3.46 Å moves most, by 1.21 Å.", "With the Fermi level at the valence-band top, the formation energy is 2.62 eV at a charge of 0. By these runs that charge is never stable.", "The remaining notes are on the crystal's structure and ground state.", "An estimate puts this formula's other structure higher. It rests on a stored DFT result in our DFT code's r²SCAN+rVV10, shifted by a fit to the scale of our DFT code's r²SCAN. Only the shift depends on a structure that a learned potential relaxed."]}, "run_times": {"this_property": ["Our DFT code, r²SCAN single point (56 atoms, 2×2×2 k-mesh): 39 s on 4 vCPUs (AMD EPYC).", "Our DFT code, HSE06 single point with band energies (56 atoms, 4 k-points, bands at 3 k-points): 15 min on 32 vCPUs (AMD EPYC).", "Our DFT code, r²SCAN single point with band energies (56 atoms, 3×3×3 k-mesh, bands at 4 k-points): 35 s on 16 vCPUs (AMD EPYC).", "Our DFT code, r²SCAN DFPT Γ-point phonons, permittivity and Born charges with their ground state (56 atoms, 16 k-points, further k-points of its own for the field's response): 9.6 min on 16 vCPUs (AMD EPYC).", "pydefect, finite-size charge corrections, 19 runs: 2 to 4 s each on 4 vCPUs, summing to 50 s.", "Its runs, timed or not, include those on the perfect crystal, and any on an element, but not those behind its hull of competing phases."]}}